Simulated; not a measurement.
{"formula": "CaMgPuO6", "space_group": "P-31c", "property": "relaxed structure and formation energy", "method": {"name": "r²SCAN", "program": "dft", "known_error": "On compounds of Pa to Cm in our tests, with or without rVV10, it missed over 50 measured formation enthalpies by 0.07 to 0.08 eV per atom and 147 volumes by 2.2% on average."}, "notes": ["A learned potential took the relaxation's first steps, and DFT finished it. No distortion of lower symmetry was looked for, except any that an order of spins or orbitals brings, so the crystal may be unstable against one.", "The values with spin–orbit coupling rest on a further run, with no atom moved. All the others leave it out. With Pa to Cm we haven't tested the coupling's effect on the formation energy against measurement, and it can differ much between functionals and between programs.", "The hull is built from a list of measured and predicted phases of these elements, in the same method. Most of those were relaxed by a learned potential and then loosely by DFT, which in a few left the potential's cell as it was.", "In our tests the cohesive energies of Th to Cm missed by up to 1 eV per atom.", "The density takes Pu's mass number as 244.", "Our list of phases has no other structure of this formula, so none was compared.", "Plutonium has no stable isotope, so this crystal is radioactive.", "Its two gaps alone don't show whether spin–orbit coupling has inverted the bands.", "Where empty 5f levels set the gap, that in r²SCAN can be far narrower than a hybrid functional's, and we haven't tested it against measurement.", "With spin–orbit coupling a gap in r²SCAN is usually too narrow, unless the bands are inverted, so it needn't be nearer the real one than the gap without."], "caution": "Some of these results are doubtful; see the notes after them.", "values": {"formation_energy_eV_per_atom": -2.49, "energy_above_hull_meV_per_atom": 163, "cohesive_energy_eV_per_atom": 5.17, "band_gap_eV": 0.54, "gap_is_direct": true, "least_direct_gap_eV": 0.54, "density_g_per_cm3": 5.54, "volume_Å3_per_atom": 13.47, "magnetic_order": "none", "formation_energy_with_spin_orbit_eV_per_atom": -2.58, "band_gap_with_spin_orbit_eV": 0.27, "least_direct_gap_with_spin_orbit_eV": 0.27, "dimensions_of_bonding": 3, "is_polar": false, "nearest_neighbours_Å": {"Pu–O": 1.96, "Mg–O": 2.07, "Ca–O": 2.38}, "neighbours": {"Ca": "6 O at 2.38 Å [CaO₆ octahedron]", "Mg": "6 O at 2.07 Å [MgO₆ octahedron, angles 77 to 96°]", "Pu": "6 O at 1.96 Å [PuO₆ octahedron, angles 83 to 93°]", "O": "1 Pu at 1.96 Å, 1 Mg at 2.07 Å and 1 Ca at 2.38 Å"}, "shortest_distances_of_other_pairs_Å": {"Mg–Pu": 3.09, "Ca–Mg": 3.94, "Ca–Pu": 3.94}, "lowest_mixture_of_other_formulas": [{"formula": "Ca2Pu2O7", "space_group": "P-1", "share_of_atoms": 0.611, "formation_energy_eV_per_atom": -3.253, "structure_is_by_analogy": true}, {"formula": "MgO", "space_group": "Fm-3m", "share_of_atoms": 0.222, "formation_energy_eV_per_atom": -2.973, "structure_is_from": "the Materials Project"}, {"formula": "O2", "space_group": "C2/m", "share_of_atoms": 0.167, "formation_energy_eV_per_atom": -0.028, "structure_is_from": "the Materials Project"}], "energy_above_that_mixture_meV_per_atom": 163}, "structure": {"cell": {"a": 5.35, "c": 9.784}, "sites": [["Ca", "2b", 0, 0, 0], ["Mg", "2c", "1/3", "2/3", 0.25], ["Pu", "2d", "2/3", "1/3", 0.25], ["O", "12i", 0.0165, 0.3696, 0.6415]], "relaxed_in": "r²SCAN", "before_relaxation": {"source": "a calculated one from the Alexandria database", "space_group": "P-31c", "cell": {"a": 5.401, "c": 9.94}, "sites": [["Ca", "2b", 0, 0, 0], ["Mg", "2c", "1/3", "2/3", 0.25], ["Pu", "2d", "2/3", "1/3", 0.25], ["O", "12i", 0.0169, 0.3695, 0.6417]]}}, "notes_on_the_results": {"notes": ["With a gap as narrow as this crystal's, r²SCAN can put the wrong valley lowest, as it does in Ge.", "Through its 6 O, Ca shares corners with 6 Mg and 6 Pu. Through its 6 O, Mg shares edges with 3 Pu, and corners with 6 Ca. Through its 6 O, Pu shares edges with 3 Mg, and corners with 6 Ca.", "The formation energy is relative to fcc Ca, hcp Mg, distorted δ-Pu (not its usual form, antiferromagnetic in r²SCAN, unlike the real metal) and O₂ molecules.", "No moments survive from a start with parallel spins. The first, coarse run had moments, which died in the relaxation.", "The band gap is direct, at Γ."]}, "run_times": {"relaxation_and_ground_state": ["The learned potential PET-OMat, first guess at the structure, which DFT may not use (18 atoms): 9 s on 4 vCPUs (Intel Xeon).", "r²SCAN single point, 4 runs (18 atoms): from 15 s (75 k-points) to 38 s (48 k-points, spin-polarised) on 4 vCPUs (Intel Xeon), summing to 1.9 min.", "r²SCAN single point (18 atoms, 48 k-points, spin-polarised): 33 s on 16 vCPUs (Intel Xeon).", "r²SCAN relaxation, 2 runs (18 atoms, 196 k-points, spin-polarised, 5 steps): 61 s to 2.2 min each on 16 vCPUs (Intel Xeon).", "r²SCAN single point with band energies (18 atoms, 144 k-points, bands at 72 k-points): 11 s on 16 vCPUs (AMD EPYC).", "r²SCAN single point with band energies (18 atoms, 144 k-points, bands at 3 k-points): 31 s on 4 vCPUs (Intel Xeon).", "r²SCAN+SOC single point with band energies, 2 runs (18 atoms, 75 k-points): 38 s (bands at 8 k-points) and 1.9 min (with a search for the band edges over many further k-points) on 16 vCPUs (Intel Xeon).", "Together these used 1.9 vCPU-hours."]}}